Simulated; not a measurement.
{"formula": "YWN3", "space_group": "Cmcm", "property": "lattice thermal conductivity", "of": {"temperature_K": 600}, "method": {"name": "the phonons' Boltzmann equation with three-phonon, four-phonon and isotope scattering, and wave-like tunnelling between branches, on forces from r²SCAN", "program": "The DFT code, phono3py 4.13 and FourPhonon 1.3, with our own scripts for the force constants", "known_error": "In our test of r²SCAN near 300 K on 44 crystals that are bonded in three dimensions, it lay typically 13% above single crystals' measured values and 50% above polycrystals', and one in ten was off by a factor of 2."}, "notes": ["The crystal is taken as perfectly ordered, and any mixing of its elements on one kind of site, as in a solid solution, would usually lower the conductivity, and greatly if their masses differ widely.", "The conductivity is a mean over directions, for the perfect lattice as it is at 0 K, whether or not that survives to this temperature.", "The force constants were fitted to the forces in 128 randomly displaced supercells, with Born charges found by perturbation theory with r²SCAN.", "The strongest bonds set the cubic forces' share, which says little of a loosely held atom.", "The carriers' medians are weighted by the heat that each mode carries, and that of the free path needn't be the product of the other two. These medians follow whichever modes still carry the heat, so more scattering can raise them.", "The carriers' speed along a direction is only its part that way, and the figures that name no direction are of the mean.", "Branches are counted from the lowest at each wavevector.", "The phonons' mesh has 810 wavevectors, and a listed mode's share of the heat is that of all its equivalent wavevectors together. The modes nearest Γ also stand for the longer waves that the mesh misses, so their shares, and those of the lowest frequencies, depend on the mesh.", "Tunnelling between branches is in the conductivity, and is left out of the shares of the heat and of the medians.", "Wavevectors q are in the reciprocal axes of the conventional cell. After ≡ comes the shortest equivalent one.", "The values leave out spin–orbit coupling.", "The remaining notes are on the crystal's structure and ground state.", "The gap in r²SCAN is typically 20 to 30% too narrow, by our tests."], "caution": "The crystal's structure or ground state is in some doubt; see the notes after the results.", "values": {"conductivity_W_per_m_K": 7.4, "conductivity_by_axis_W_per_m_K": {"a": 12, "b": 3.4, "c": 7.0}, "isotopically_pure_conductivity_W_per_m_K": 7.4, "conductivity_in_100_nm_grains_W_per_m_K": 5.3, "conductivity_by_axis_within_one_100_nm_grain_W_per_m_K": {"a": 8.5, "b": 2.4, "c": 5.0}, "frequency_below_which_heat_is_carried_in_100_nm_grains_cm-1": {"50%": 96, "90%": 390}, "percent_of_heat_by_the_lowest_three_branches_in_100_nm_grains": 53, "lattice_thermal_diffusivity_mm2_per_s": 2.7, "isochoric_heat_capacity_MJ_per_m3_K": 2.76, "heat_carriers": {"median_free_path_nm": 24, "median_speed_km_per_s": 3.0, "median_lifetime_ps": 7.5, "percent_of_heat_capacity_that_carries_half_the_heat": 1.5}, "heat_carriers_along_the_best_direction": {"median_speed_km_per_s": 2.7, "median_lifetime_ps": 6.5, "percent_of_heat_capacity_that_carries_half_the_heat": 1.3}, "heat_carriers_along_the_worst_direction": {"median_speed_km_per_s": 2.2, "median_lifetime_ps": 9.3, "percent_of_heat_capacity_that_carries_half_the_heat": 0.31}, "frequency_below_which_heat_is_carried_cm-1": {"50%": 79, "90%": 249}, "percent_of_heat_by_frequency_cm-1": {"0 to 100": 64, "100 to 200": 23, "200 to 300": 3, "300 to 400": 2, "400 to 500": 1, "500 to 600": 1, "over 600": 5}, "percent_of_heat_by_branch": {"1": 18, "2": 25, "3": 22, "4": 7, "5": 4, "6": 4, "7 to 30": 20}, "modes_that_carry_the_most_heat": [{"branch": 3, "at": "q = (1/15, 0, 0)", "equivalent_wavevectors": 2, "frequency_cm-1": 42, "speed_km_per_s": 6.3, "lifetime_ps": 49, "percent_of_heat": 3.5}, {"branch": 3, "at": "q = (1/15, 0, 1/9)", "equivalent_wavevectors": 4, "frequency_cm-1": 53, "speed_km_per_s": 5.7, "lifetime_ps": 24, "percent_of_heat": 2.4}, {"branch": 3, "at": "q = (0, 0, 1/9)", "equivalent_wavevectors": 2, "frequency_cm-1": 38, "speed_km_per_s": 6.1, "lifetime_ps": 40, "percent_of_heat": 2.4}, {"branch": 2, "at": "q = (1/15, 0, 1/9)", "equivalent_wavevectors": 4, "frequency_cm-1": 33, "speed_km_per_s": 3.6, "lifetime_ps": 53, "percent_of_heat": 2.2}, {"branch": 2, "at": "q = (1/15, 0, 0)", "equivalent_wavevectors": 2, "frequency_cm-1": 21, "speed_km_per_s": 3.2, "lifetime_ps": 100, "percent_of_heat": 1.8}, {"branch": 1, "at": "q = (1/15, 0, 0)", "equivalent_wavevectors": 2, "frequency_cm-1": 21, "speed_km_per_s": 3.3, "lifetime_ps": 92, "percent_of_heat": 1.8}, {"branch": 2, "at": "q = (0, 1/3, 0)", "equivalent_wavevectors": 2, "frequency_cm-1": 25, "speed_km_per_s": 2.9, "lifetime_ps": 86, "percent_of_heat": 1.8}, {"branch": 3, "at": "q = (1/15, 1/3, 1/9)", "equivalent_wavevectors": 8, "frequency_cm-1": 67, "speed_km_per_s": 5.3, "lifetime_ps": 9.3, "percent_of_heat": 1.6}], "heat_capacity_weighted_anharmonic_linewidth_percent_of_frequency": 2.8, "cubic_forces_at_classical_thermal_displacements_percent_of_harmonic": 18, "four_phonon_percent_of_heat_carrying_phonons_scattering": 6, "tunnelling_percent_of_conductivity": 4}, "structure": {"cell": {"a": 3.434, "b": 13.166, "c": 6.029}, "sites": [["Y", "4c", 0, 0.1846, 0.25], ["W", "4c", 0, 0.429, 0.25], ["N", "4c", 0, 0.9965, 0.25], ["N", "8f", 0, 0.3404, 0.0186]], "relaxed_in": "r²SCAN", "starting_structure": "a calculated one from the Materials Project"}, "ground_state": {"method": "r²SCAN", "program": "dft", "energy_above_hull_meV_per_atom": 28, "magnetic_order": "none"}, "notes_on_the_results": {"notes": ["The conductivity would be 7% higher without four-phonon scattering, and 2% lower in the relaxation-time approximation.", "Our own correction for the longest sound waves, which phono3py's mesh samples poorly, gives 10% of the conductivity.", "The grains' walls are taken to scatter every phonon. The conductivity in grains includes 0.30 W/(m K) of tunnelling, which was calculated again with the walls' scattering added to the modes' widths. The values by axis within one grain include tunnelling.", "Tunnelling isn't calculated again for the mean values without four-phonon scattering and with one isotope of each element, but is held at 0.30 W/(m K).", "By the fitted force constants, the lowest optical mode at Γ is 75 cm⁻¹, moving the atoms mostly along a, with 87% of its kinetic energy on W; and the lowest mode of the waves that double the cell, at the zone-boundary point q = (1, 0, 0) ≡ (0, 1, 0), is 61 cm⁻¹, moving the atoms mostly along a, with 71% of its kinetic energy on W, 17% on Y and 11% on N. A mode can be low because its atoms are heavy, so these shares needn't show which atom is held most loosely.", "A separate calculation of its harmonic spectrum, by frozen waves, found no imaginary mode at its own wavevectors.", "The remaining notes are on the crystal's structure and ground state.", "The crystal lies 28 meV per atom above another structure of this formula, one from our own calculations in space group Pnma."]}, "run_times": {"this_property": ["Drawing of randomly displaced supercells: 1 s on 4 vCPUs (Intel Xeon).", "r²SCAN single point, 82 runs: from 6 s (40 atoms, 18 k-points) to 23 s (50 atoms, 3×3×3 k-mesh) on 16 vCPUs, summing to 14 min.", "r²SCAN single point, 50 runs: from 15 s (30 atoms, 12 k-points) to 30 s (30 atoms, 18 k-points) on 4 vCPUs (AMD EPYC), summing to 18 min.", "r²SCAN DFPT permittivity and Born charges with their ground state (10 atoms, 144 k-points, further k-points of its own for the field's response): 16 s on 16 vCPUs (AMD EPYC).", "phono3py and FourPhonon, phonon Boltzmann transport with three-phonon scattering and randomly sampled four-phonon processes, after a fit of force constants to given forces (10 atoms, 810 three-phonon q-points): 2.4 min on 16 vCPUs (Intel Xeon).", "Together these used 5.7 vCPU-hours."]}}